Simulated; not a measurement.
{"formula": "RbNbF5", "space_group": "C2/c", "property": "band gap", "method": {"name": "HSE06, without phonons or spin–orbit coupling", "program": "dft", "known_error": "In our one test on a magnet of a 4d or 5d metal HSE06's gap was about 2 eV wider than the measured one, and in 44 magnetic insulators of 3d metals it missed by 0.7 eV on average."}, "notes": ["The least direct gap is taken within one spin.", "HSE06's band edges were sought on its k-mesh, at points where the ground state's bands lie at or near their edges, and where its own levels pointed to a narrower gap. So a place that symmetry doesn't fix is usually taken from those bands, and is only rough.", "An atomic sphere holds only a third to three quarters of a 4d or 5d ion's spin.", "Coordinates of k are in the reciprocal axes of the conventional cell.", "The remaining notes are on the crystal's structure and ground state.", "r²SCAN can choose the wrong magnetic order, or give one to a crystal that really has none."], "caution": "The crystal's structure or ground state is in some doubt; see the notes after the results.", "values": {"band_gap_eV": 2.28, "gap_type": "indirect, but nearly direct", "valence_top_at": "zone-boundary point k = (1, 0, −0.5)", "conduction_bottom_at": "Γ", "least_direct_gap_eV": 2.3, "least_direct_gap_at": "near k = (0.4, 0, −0.4)", "sizes_of_the_largest_moments_within_atomic_spheres_μB": {"Nb": 0.48}}, "structure": {"cell": {"a": 8.057, "b": 7.949, "c": 8.063, "beta": 91.61}, "sites": [["Rb", "4e", 0, 0.475, 0.25], ["Nb", "4a", 0, 0, 0], ["F", "4e", 0, 0.0492, 0.25], ["F", "8f", 0.0353, 0.2409, 0.5392], ["F", "8f", 0.2361, 0.0449, -0.0049]], "relaxed_in": "r²SCAN", "starting_structure": "a calculated one from the Alexandria database"}, "ground_state": {"method": "r²SCAN", "program": "dft", "energy_above_hull_meV_per_atom": 61, "band_gap_eV": 0.71, "magnetic_order": "ferromagnetic", "kind_of_order_is_decided_in_this_method": false}, "notes_on_the_results": {"notes": ["Both edges belong to the majority spin.", "The remaining notes are on the crystal's structure and ground state.", "The crystal's relaxation moved far from the starting structure.", "The magnetic order is undecided, since the lowest states are too close to rank with confidence."]}, "run_times": {"this_property": ["HSE06 single point with band energies (14 atoms, 30 k-points, bands at 7 k-points, spin-polarised): 50 s on 16 vCPUs (Intel Xeon)."]}}